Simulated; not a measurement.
{"formula": "C9H6FNO2", "space_group": "P2_1/c", "property": "spin–orbit splittings at the band edges", "method": {"name": "r²SCAN with spin–orbit coupling", "program": "dft", "known_error": "In our tests on 11 semiconductors with no atom heavier than tellurium, r²SCAN's split-off energies were typically 5% under the measured ones (in Carrier and Wei, arXiv:cond-mat/0403409), while its gaps are usually too narrow, and its spin splittings have had only one test against measurement (Sakano et al., arXiv:1205.3005)."}, "notes": ["The bands, and so the gap, were made self-consistent with spin–orbit coupling, with no atom moved.", "The crystal has an inversion, which with time reversal keeps every level twofold, so no band's spins are split.", "Coordinates of k are in the reciprocal axes of the conventional cell.", "The remaining notes are on the crystal's structure and ground state.", "In a crystal of molecules, the gap in r²SCAN+rVV10 was typically 35 to 45% narrower than by G₀W₀ in our tests."], "structure": {"cell": {"a": 4.297, "b": 10.705, "c": 15.802, "beta": 98.39}, "sites": [["C", "4e", 0.0051, 0.0291, 0.2079], ["C", "4e", 0.0743, 0.6223, 0.4355], ["C", "4e", 0.1389, 0.5335, 0.3759], ["C", "4e", 0.15, 0.2131, 0.0891], ["C", "4e", 0.2351, 0.1195, 0.2331], ["C", "4e", 0.3015, 0.2099, 0.173], ["C", "4e", 0.3867, 0.7521, 0.2046], ["C", "4e", 0.4366, 0.1483, 0.3115], ["C", "4e", 0.4654, 0.0826, 0.3912], ["H", "4e", 0.0656, 0.0398, 0.7485], ["H", "4e", 0.2053, 0.2168, 0.5442], ["H", "4e", 0.204, 0.6195, 0.4994], ["H", "4e", 0.2079, 0.6995, 0.662], ["H", "4e", 0.3363, 0.5831, -0.0086], ["H", "4e", 0.3713, 0.64, 0.8161], ["O", "4e", 0.3204, 0.5168, 0.9003], ["O", "4e", 0.3426, 0.6337, 0.0455], ["N", "4e", 0.4675, 0.7117, 0.7863], ["F", "4e", 0.3597, 0.0539, 0.9024]], "relaxed_in": "r²SCAN+rVV10", "starting_structure": "a measured one from the Crystallography Open Database"}, "values": {"r²SCAN_gap_without_the_coupling_eV": 3.25, "r²SCAN_gap_with_the_coupling_eV": 3.25, "valence_top_at": "near k = (0.5, 0.25, 0)", "conduction_bottom_at": "near k = (0.06, 0, −0.48)", "valence_spin_splitting_meV": 0, "valence_spin_splitting_coefficient_α_eV_Å": 0, "conduction_spin_splitting_meV": 0, "conduction_spin_splitting_coefficient_α_eV_Å": 0}, "ground_state": {"method": "r²SCAN+rVV10", "program": "dft", "energy_above_hull_meV_per_atom": 229, "magnetic_order": "none"}, "notes_on_the_results": {"notes": ["Without the coupling, neither edge is a threefold level that lies clear of the other bands, so no split-off energy is given.", "The remaining notes are on the crystal's structure and ground state.", "Its volume ends 8% smaller than in the measured structure from which it began. The calculation leaves out thermal and zero-point expansion."]}, "run_times": {"this_property": ["r²SCAN single point, 2 runs (76 atoms): 14 s (20 k-points) and 26 s (56 k-points) on 16 vCPUs (Intel Xeon).", "r²SCAN single point with band energies, 3 runs (76 atoms, 20 k-points): from 24 s (bands at 55 k-points) to 30 s (bands at 27 k-points) on 16 vCPUs (Intel Xeon), summing to 79 s.", "r²SCAN+SOC single point with band energies (76 atoms, 20 k-points, with a search for the band edges over many further k-points): 40 s on 16 vCPUs (Intel Xeon).", "Together these used 42 vCPU-minutes."]}}